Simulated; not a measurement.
{"formula": "AgBi2SbS5", "space_group": "Cmc2_1", "property": "Bader charges", "method": {"name": "r²SCAN+rVV10, with Bader's analysis of the density", "program": "our DFT code", "known_error": "In our tests on over 100 crystals, our DFT code's and VASP's mean charges of an element differed by 0.01 e in the median, and by about 0.3 e at most, in perchlorates, where our DFT code's match a calculation with all the electrons."}, "notes": ["Sites are numbered by element in the order of the structure's list, and are given only where an element's atoms differ by 0.05 e or more.", "A Bader charge is not an oxidation state: in a salt it's usually smaller, and in an alloy it also counts how the atoms share the space.", "Our own script averages the atoms' charges, and gives any maximum of the density on a bond between two like atoms of a non-metal or metalloid to those atoms.", "The values leave out spin–orbit coupling.", "The remaining notes are on the crystal's structure and ground state.", "The ground state's two gaps alone don't show whether spin–orbit coupling has inverted the bands.", "r²SCAN+rVV10 puts Cu's and Ag's filled d levels too high, so such a compound's gap is typically 0.6 to 1.1 eV too narrow, and can close.", "With spin–orbit coupling a gap in r²SCAN+rVV10 is usually too narrow, unless the bands are inverted, so it needn't be nearer the real one than the gap without."], "values": {"mean_charges_e": {"Ag": 0.43, "Bi": 1.33, "Sb": 1.22, "S": -0.86}, "charges_of_unlike_sites_e": {"S1": -0.91, "S2": -0.88, "S3": -0.89, "S4": -0.83, "S5": -0.8}, "mean_basin_volumes_Å3": {"Ag": 20.8, "Bi": 23.8, "Sb": 20.9, "S": 26.2}}, "structure": {"cell": {"a": 3.932, "b": 16.979, "c": 13.189}, "sites": [["Ag", "4a", 0, 0.0642, 0], ["Bi", "4a", 0, 0.3752, 0.1962], ["Bi", "4a", 0, 0.4153, 0.7916], ["Sb", "4a", 0, 0.2661, 0.4439], ["S", "4a", 0, 0.0107, 0.1734], ["S", "4a", 0, 0.1205, 0.4424], ["S", "4a", 0, 0.2171, 0.7664], ["S", "4a", 0, 0.2208, 0.0675], ["S", "4a", 0, 0.4478, 0.3785]], "relaxed_in": "r²SCAN+rVV10", "starting_structure": "a calculated one from the Alexandria database"}, "ground_state": {"method": "r²SCAN+rVV10", "program": "our DFT code", "energy_above_hull_meV_per_atom": 51, "magnetic_order": "none"}, "run_times": {"this_property": ["Our DFT code, r²SCAN+rVV10 single point with Bader charges (18 atoms, 120 k-points): 26 s on 16 vCPUs (AMD EPYC)."]}}